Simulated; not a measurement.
{"step": "HN(CH3)2* → N(CH3)2* + H*", "face": "θ-CuAl₂(101)", "about": "Part of a network of reactions for the thermal atomic layer deposition of CuAl2 on itself. The slab was cut from the crystal at rev-vdW-DF2's lattice (a = 6.044, c = 4.870 Å), and is 6.3 Å thick, with its lowest 42% of atoms held and Al and Cu outermost. In rev-vdW-DF2 its surface energy is 20% above that of the lowest face that was tried, (001), at chemical potentials midway between those of the film's equilibria with its two neighbouring solids. In rev-vdW-DF2's tests of this slab with Cl, CO and an adatom, a finer k-mesh than the energies' moved an energy of adsorption by up to 0.03 eV (2.5%), a wider cell (where the site was the same) by 0.01 eV (1.1%), and more held layers by 0.11 eV (10.4%), where the percentages are of those energies' mean size. By rev-vdW-DF2's static energies this ending would take up more Al even at the film's Al-poor limit, so a lone fragment here binds to a face that would probably be partly covered. The film is taken to be this form of the crystal, though it may grow in another, or be amorphous.", "method": "Plane-wave PAW DFT in our DFT code. rev-vdW-DF2 made the structures and vibrations, from starts that learned potentials proposed, and r²SCAN+rVV10, optB88-vdW and RPBE are single points on those structures. optB88-vdW is close kin to rev-vdW-DF2, so their agreement shows little, and RPBE has no dispersion, so it binds large fragments too weakly. A star marks what is adsorbed. Each fragment is alone in its cell on a clean face, where a film that grows is crowded and rough. Energies are electronic, with no zero-point energy unless they say so. The slab is Al48Cu24, with its lowest 30 atoms held, in a cell of 1.41 nm² by 22.5 Å, with a dipole correction. Its k-mesh is 2×2 shifted for structures and 3×3 shifted for energies, which are extrapolated from a Gaussian smearing of 0.2 eV. Each energy had a search for lower electronic states. rev-vdW-DF2's also tested for a magnet, and the other methods have spin only where it found one. Wavenumbers are with the slab held still, so by the reduced mass the stretch of a bond to one of its atoms is too low, by up to about half where that atom is much the lighter. Reactants and products are each at their lowest found, and apart, from runs that aren't among those timed here. Free molecules and solids were relaxed in rev-vdW-DF2 too, in cells and meshes of their own, and each method has one cutoff for them and the slab. Atoms count as bonded within 1.22 times the sum of their covalent radii plus 0.1 Å, and hollows of different stacking aren't told apart.", "search": "The learned potential PET-MAD began 18 scans and 40 guesses with the bonds half made, and refined the lowest, which it also tried at 24 other places. Another learned potential climbed from 32 copies of the lowest tops. DFT tried 2 of the lowest paths, and a lower one may exist. Moves between sites and conformers are taken to be faster than the step. One calculator jumped between all these structures, which is the likely cause of any warning on its trajectory's energy.", "known_errors": ["Against 15 barriers of small molecules on Ru, Rh, Ir and NiAl, derived from measurements (three are those of functionals that match molecular beams, one of them RPBE), the mean absolute error was 0.41 eV (46% of the mean size) in rev-vdW-DF2, 0.50 (55%) in r²SCAN+rVV10, 0.35 (39%) in optB88-vdW and 0.16 (18%) in RPBE. On average rev-vdW-DF2 put the 7 from the gas 0.56 eV (77%) too low, the 5 splittings on the surface 0.29 eV (31%) too low and the 3 recombinations 0.28 eV (22%) too high. In rev-vdW-DF2, 29 differences between them of over 0.2 eV (0.87 on average) were 58% off, and 86% had the right sign. So rev-vdW-DF2 missed our pass mark (0.2 eV and 25%, with differences under 50% off and 85% right in sign). RPBE met it. Trends between faces are barely tested. No measured case had a halogen, a precursor or a large ligand, or was on Mo or a silicide.", "A random 162 steps were searched again on PET-MAD alone, about three times as hard and from another seed. In rev-vdW-DF2 its top was over 0.1 eV lower (about 14% of a typical barrier) in 24, and that much higher in 11. Only 10 of the lower ones were converged saddles that lead to the products, and those were at most 0.5 eV lower.", "As a test of the program alone, VASP made r²SCAN+rVV10 single points on the same structures for 1099 steps of smaller fragments without spin. Its barriers differed from our DFT code's by a mean 0.004 eV (0.6% of their mean size), and by at most 0.03."], "outcome": "The top is a saddle that was converged on DFT's forces, with a negative curvature along its mode. DFT relaxations from its two sides gave the structures before and after it. Those could stop at 0.05 eV/Å, so either may be a shelf and no true minimum.", "top_above_the_reactants_eV": {"rev-vdW-DF2": 1.06, "r²SCAN+rVV10": 1.12, "optB88-vdW": 1.07, "RPBE": 1.12, "range": "0.06 eV, 5% of their mean size (0.06 eV without RPBE)"}, "top_above_the_free_molecule_eV": {"rev-vdW-DF2": -0.07, "r²SCAN+rVV10": -0.23, "optB88-vdW": -0.09, "RPBE": 0.66, "range": "0.89 eV, 339% of their mean size (0.16 eV without RPBE)", "signs": "differ, but only by RPBE's"}, "reaction_energy_eV": {"rev-vdW-DF2": -0.21, "r²SCAN+rVV10": -0.32, "optB88-vdW": -0.25, "RPBE": -0.06, "range": "0.26 eV, 124% of their mean size (0.11 eV without RPBE)", "signs": "agree"}, "rates": {"about": "By transition-state theory, at kT/h over the highest in free energy of the top and the two sides, with no tunnelling, diffusion or count of equivalent paths. Where two fragments meet, a constant is per site, and is to be multiplied by both coverages. The adsorbate's atoms vibrate harmonically on a rigid slab, with imaginary modes and those under 50 cm⁻¹ raised to that, which understates the entropy of what is loosely bound.", "°C": [200, 300, 400], "forward": {"rev-vdW-DF2_zero_point_change_to_the_top_eV": -0.25, "rev-vdW-DF2_prefactor_over_the_top_at_300_°C_per_s": "5.7e+12", "log10_rate_constant_per_s": {"rev-vdW-DF2": [4.0, 5.6, 6.8], "r²SCAN+rVV10": [3.4, 5.1, 6.3], "optB88-vdW": [3.9, 5.5, 6.7], "RPBE": [3.4, 5.1, 6.4], "range": [0.6, 0.5, 0.5], "range_without_RPBE": [0.6, 0.5, 0.5]}}, "backward": {"rev-vdW-DF2_zero_point_change_to_the_top_eV": -0.08, "rev-vdW-DF2_prefactor_over_the_top_at_300_°C_per_s": "4.8e+13", "log10_rate_constant_per_s": {"rev-vdW-DF2": [0.8, 3.1, 4.8], "r²SCAN+rVV10": [-1.0, 1.7, 3.5], "optB88-vdW": [0.4, 2.8, 4.4], "RPBE": [1.9, 4.0, 5.5], "range": [2.9, 2.3, 2.0], "range_without_RPBE": [1.8, 1.4, 1.3]}}, "from_the_gas": {"about": "Of an ideal gas that is trapped at every collision, and then either leaves or takes this step, on 15 sites a nm².", "collisions_per_site_and_s_at_10_Pa": [12000.0, 11000.0, 10000.0], "log10_chance_per_collision": {"rev-vdW-DF2": [-1.5, -1.7, -1.9], "r²SCAN+rVV10": [-0.2, -0.5, -0.7], "optB88-vdW": [-1.3, -1.6, -1.8], "RPBE": [-9.3, -8.2, -7.4], "range": [9.1, 7.7, 6.7], "range_without_RPBE": [1.3, 1.2, 1.2]}}}, "in_rev-vdW-DF2": {"apart": {"HN(CH3)2*": "N to 1 Al", "N(CH3)2*": "N to 1 Al and 1 Cu", "H*": "H to 1 Al and 1 Cu"}, "along_the_path": {"before": {"eV_against_the_top_on_the_structures_mesh": -1.03, "parting_N5–H6_Å": 1.03, "bonded": "N to 1 Al"}, "top": {"eV_against_the_top_on_the_structures_mesh": 0.0, "parting_N5–H6_Å": 1.6, "bonded": "N to 1 Al; H to 1 Al and 1 Cu"}, "after": {"eV_against_the_top_on_the_structures_mesh": -1.1, "parting_N5–H6_Å": 2.96, "bonded": "N to 1 Al and 1 Cu; H to 1 Al and 1 Cu"}}, "at_the_top": {"bonds_to_the_slab_Å": {"N5–Al(s)": [1.89], "H6–Cu(s)": [1.71], "H6–Al(s)": [1.98]}, "own_bonds_Å": {"C1–N5": 1.46, "N5–C7": 1.46}, "bader_charge_e": -0.59, "bader_charges_e": {"C1": 0.33, "N5": -1.24, "C7": 0.32}, "work_function_eV": {"clean": 4.6, "with_it": 4.15}, "d_band_centre_of_the_bonded_atoms_when_clean_eV": -3.3, "largest_move_of_a_slab_atom_Å": 0.13, "wavenumbers_cm-1": "810i 57 68 103 183 188 208 253 337 494 695 902 1018 1033 1065 1125 1145 1219 1383 1406 1414 1427 1434 1453 2883 2895 2940 2951 2971 2974", "structure_Å": "C1 0.00 0.00 2.74; H2 0.36 -0.99 3.07; H3 -0.99 -0.13 2.27; H4 -0.12 0.63 3.64; N5 0.92 0.62 1.80; H6 0.14 1.80 1.06; C7 2.17 1.07 2.40; H8 2.77 1.63 1.67; H9 1.97 1.72 3.27; H10 2.78 0.22 2.75; Al(s) 0.76 0.29 -0.06; Cu(s) -0.80 2.22 -0.30"}}, "notes": ["No barrier was sought between the gas and its adsorbed state."], "run_times": ["a search for a fragment's poses with the learned potential PET-MAD (82 atoms): 669 s on 16 vCPUs (Intel Xeon).", "a search for a step's saddles with the learned potential PET-MAD (82 atoms): 343 s on 16 vCPUs (AMD EPYC).", "rev-vdW-DF2 search for a saddle and its ends in our DFT code, with the learned potential PET-MAD choosing the steps (82 atoms): 739 s on 16 vCPUs (Intel Xeon).", "rev-vdW-DF2 relaxation of a slab in our DFT code (72 atoms): 53 s on 16 vCPUs (Intel Xeon).", "rev-vdW-DF2 single point on a slab in our DFT code, with a search for lower electronic states, 3 runs (72 to 82 atoms): 18 to 276 s each on 16 vCPUs (AMD EPYC, Intel Xeon).", "r²SCAN+rVV10 single point on a slab in our DFT code, with a search for lower electronic states, 2 runs (72 to 82 atoms): 137 to 152 s each on 16 vCPUs (Intel Xeon).", "optB88-vdW single point on a slab in our DFT code, with a search for lower electronic states, 2 runs (72 to 82 atoms): 28 to 45 s each on 16 vCPUs (AMD EPYC).", "RPBE single point on a slab in our DFT code, with a search for lower electronic states, 2 runs (72 to 82 atoms): 21 to 37 s each on 16 vCPUs (AMD EPYC).", "searches for saddles and their ends with a learned potential, and not DFT (82 atoms): 18 s on one shared H100.", "rev-vdW-DF2 force constants of an adsorbate by finite differences in our DFT code, 2 runs (82 atoms): 300 to 426 s each on 16 vCPUs (AMD EPYC)."]}